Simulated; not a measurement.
{"material": "amorphous SiO₂/largely crystalline HfO₂ with an oxide layer of 75% Ti and 25% Ce", "family": "dipole layers between amorphous silica and largely crystalline hafnia", "design": {"dopant": "Ti", "codopant": "Ce", "share": 25}, "added_cations_1e14_per_cm2": {"Ce": 1.81, "Ti": 5.44}, "method": "Learned potentials made this structure. NEP89 quenched the two films, and PET-MAD relaxed them, and then, with every mass set to 25 u, melted the middle of the stack at 5000 K, held it at 3200 K for 4.5 ps, cooled it to 1400 K in 9 ps and then to 100 K, and relaxed it. r²SCAN at 500 eV (PAW, Γ point, dipole correction) then relaxed it for up to 12 steps, towards 0.12 eV/Å. Atoms tagged 0 stayed where the potentials put them, and those tagged 2 moved as one body. The undoped stacks' and crystalline oxides' values were calculated beforehand in the DFT code, with the same PAW files. A threshold shift is the vacuum step of a blank, which is the same stack with a layer of HfO₂, less this stack's.", "check_against_measurements": "This method missed its check: for six elements, differences between mean shifts were 0.32 V off, where 0.25 was allowed and predicting no change gives 0.44. That supports a large change's direction, and not its size. The other quantities are unchecked. No measured shift was compared for Ce. Measured with Ti alone, in other stacks: about +0.25 V for 1 nm of its oxide (Maeng et al., Applied Physics Letters 96, 082905, 2010).", "limits": "There is no silicon channel, gate metal or fixed charge, and the layer was put at the interface by hand. The potentials have no explicit long-range electrostatics. PET-MAD's energies favour large dipoles more than r²SCAN's do, so it probably exaggerates differences between layers. The slab's free faces can set its gap. The melt's height is fixed by an assumed volume for each oxide, which the added thickness mostly repeats.", "note": "This is one small glass. Its step scatters from glass to glass by 0.6 to 1.2 V, depending on the layer, so only the mean of many is a prediction. A state's shares are as the DFT code divides it among the atoms, and another division would give other shares.", "zero_of_the_shifts": "The blank only adds HfO₂ to HfO₂, which should shift nothing, yet its vacuum step lies 0.26 ± 0.05 V from that of the stack with no layer, for an unknown cause. So the zero of these shifts is unsure by about that much, and those from the blank were mostly more negative than the measured ones.", "threshold_shift_of_all_cells_V": {"mean": -0.278, "standard_error": 0.061, "cells": 122, "mean_from_the_stack_with_no_layer": -0.015}, "r2SCAN": {"vacuum_step_hafnia_less_silica_eV": -2.138, "slab_gap_eV": 1.716, "highest_filled_state_shares": {"O": 0.95, "Si": 0.03, "Hf": 0.01, "Ti": 0.0, "Ce": 0.01}, "lowest_empty_state_shares": {"O": 0.03, "Si": 0.0, "Hf": 0.0, "Ti": 0.0, "Ce": 0.96}, "threshold_shift_V": 0.28, "largest_force_left_eV_per_angstrom": 0.109, "dopants": {"Ce": {"effective_coordination_number": 5.74, "oxygen_bond_angstrom": 2.281, "share_of_its_oxygens_on_Si": 0.31, "share_of_its_oxygens_on_Hf": 0.69}, "Ti": {"effective_coordination_number": 4.28, "oxygen_bond_angstrom": 1.876, "share_of_its_oxygens_on_Si": 0.33, "share_of_its_oxygens_on_Hf": 0.63}}, "Si_O_Si_bridges": 40, "oxygens_on_one_Si": 16, "O_O_bonds": 0}, "structure_from_the_learned_potentials": {"cell_angstrom": [10.5, 10.5, 29.0], "elements": "O O Si O Si O O O O O Si Si O O O O O O O Si O O Si O O O O O Si O O O O Si O Si O Si O O Si O O O Si O O O Si O Si Si Si Si Si O O O O O O O O O Si Si Si Si O Si O Si Hf O O O Hf Hf O O O O O O Hf Hf O O O O O O O O O O O O O O O Hf Hf O O Hf Hf O O Hf Hf O O O Hf O O Hf Hf Hf O Hf O O O O O Hf O O Hf Hf O Hf O O O O Hf Hf O O Hf Hf O O O Ti O O Ti O Ti O O O O O Ti O Ti O O Ti Ce O O Ce", "tags": "000100110111100000111011001101010000010101100100101111111100111110000000112212212121222121111221222222112111122221221122112121122211211112121112111111111111111111111111", "positions_angstrom": [[3.497, 2.172, 6.253], [4.709, 10.22, 8.58], [0.591, 2.062, 8.615], [7.553, 2.599, 9.463], [2.102, 1.363, 6.263], [1.678, 7.81, 5.155], [0.794, 2.246, 10.214], [1.364, 3.982, 15.659], [9.574, 1.588, 8.271], [5.4, 0.956, 10.958], [6.759, 3.985, 9.712], [9.997, 7.04, 12.0], [3.612, 5.585, 10.096], [1.025, 2.388, 5.598], [9.637, 4.157, 6.346], [4.038, 8.484, 5.807], [7.383, 0.137, 8.222], [5.687, 0.768, 6.413], [4.773, 7.837, 10.838], [4.209, 4.502, 11.124], [10.025, 6.379, 10.496], [10.448, 8.305, 8.888], [4.533, 1.023, 9.571], [5.368, 3.607, 10.448], [1.365, 6.654, 7.536], [8.922, 6.267, 7.966], [8.056, 8.089, 9.797], [2.33, 7.842, 9.809], [2.509, 8.99, 5.913], [7.212, 9.056, 12.212], [2.26, 10.498, 5.388], [1.424, 7.195, 16.285], [4.19, 7.248, 8.184], [8.236, 1.189, 9.09], [9.948, 6.637, 5.62], [6.011, 10.142, 7.554], [7.526, 5.428, 5.926], [3.805, 7.155, 9.756], [5.747, 3.474, 6.328], [8.749, 4.084, 14.828], [4.978, 2.168, 6.867], [8.518, 0.224, 10.425], [9.679, 8.633, 11.734], [4.911, 2.234, 8.51], [9.001, 5.64, 6.475], [6.649, 6.336, 13.881], [5.216, 6.1, 6.288], [1.629, 1.094, 7.812], [2.158, 2.118, 11.088], [0.963, 3.523, 7.975], [2.531, 2.97, 16.042], [9.315, 7.192, 9.251], [5.248, 0.797, 12.577], [7.888, 2.808, 14.25], [8.304, 9.19, 11.007], [5.072, 5.276, 12.282], [4.766, 1.143, 16.181], [1.819, 1.333, 12.457], [6.573, 4.87, 8.381], [2.074, 9.091, 7.466], [4.434, 7.974, 19.809], [3.043, 1.166, 10.122], [7.77, 10.194, 16.295], [6.671, 0.836, 13.251], [5.006, 2.338, 15.117], [6.244, 4.941, 6.774], [4.938, 7.596, 6.816], [1.471, 7.997, 8.461], [6.199, 8.6, 7.088], [1.042, 6.544, 5.937], [1.518, 5.007, 5.653], [0.704, 3.779, 6.372], [10.084, 9.012, 19.664], [5.973, 10.067, 18.049], [6.402, 6.519, 22.03], [9.902, 3.996, 21.84], [6.55, 3.66, 19.593], [8.152, 5.403, 22.322], [8.147, 9.283, 23.776], [1.147, 2.542, 19.786], [6.402, 3.994, 21.838], [6.441, 2.18, 18.157], [2.901, 6.518, 22.031], [8.346, 2.444, 19.866], [4.651, 5.404, 22.322], [1.15, 0.156, 22.308], [8.155, 6.844, 23.842], [10.23, 10.368, 18.228], [9.9, 1.275, 22.022], [10.337, 2.216, 17.518], [4.75, 7.842, 17.013], [2.221, 1.55, 15.285], [4.51, 2.78, 19.564], [4.649, 9.284, 23.78], [4.651, 6.843, 23.845], [1.142, 5.103, 20.315], [6.398, 9.247, 21.826], [4.649, 4.03, 23.791], [9.901, 6.521, 22.02], [4.649, 1.588, 23.836], [9.902, 9.25, 21.824], [6.402, 7.993, 23.412], [4.811, 6.455, 18.503], [4.648, 0.036, 20.159], [2.901, 9.244, 21.826], [8.449, 6.686, 14.777], [9.894, 3.848, 19.669], [3.382, 7.335, 14.007], [6.22, 5.056, 18.137], [1.15, 5.404, 22.321], [9.902, 7.991, 23.407], [1.152, 4.03, 23.793], [1.15, 1.587, 23.838], [2.763, 0.162, 18.248], [2.901, 7.993, 23.413], [2.9, 1.27, 22.02], [7.471, 5.073, 10.682], [4.586, 1.245, 18.207], [9.901, 2.737, 23.42], [6.401, 2.736, 23.418], [8.573, 4.064, 17.915], [10.024, 3.986, 16.388], [8.15, 4.029, 23.794], [6.533, 2.812, 15.171], [2.899, 3.994, 21.837], [4.583, 5.199, 20.207], [6.794, 7.416, 18.992], [4.649, 0.154, 22.306], [1.146, 6.842, 23.842], [6.4, 1.271, 22.024], [7.921, 10.1, 14.253], [2.815, 4.067, 19.627], [8.15, 1.588, 23.84], [2.91, 9.296, 19.748], [1.153, 10.388, 20.225], [9.081, 8.471, 14.469], [8.169, 9.927, 19.947], [1.15, 9.282, 23.778], [8.132, 6.112, 18.048], [8.151, 0.157, 22.307], [6.123, 9.029, 14.72], [1.503, 7.99, 19.183], [6.237, 9.099, 19.786], [2.901, 2.736, 23.416], [8.21, 5.149, 20.13], [2.965, 3.488, 11.451], [9.689, 7.296, 18.698], [6.218, 8.764, 16.508], [8.826, 6.15, 12.759], [7.342, 7.271, 16.47], [7.064, 5.11, 12.441], [4.175, 10.09, 12.913], [1.722, 7.698, 14.452], [8.79, 1.482, 14.454], [4.445, 1.911, 13.582], [7.427, 3.398, 12.794], [0.738, 6.958, 13.054], [2.914, 5.681, 18.257], [2.626, 0.512, 13.838], [9.47, 5.976, 16.363], [1.148, 1.24, 18.505], [1.735, 9.511, 14.255], [2.654, 2.649, 17.686], [1.146, 6.555, 17.934], [8.244, 1.048, 17.942], [0.444, 4.834, 18.071], [3.99, 3.531, 15.573], [5.166, 7.838, 12.937]]}, "structure_after_r2SCAN": {"cell_angstrom": [10.5, 10.5, 29.0], "elements": "O O Si O Si O O O O O Si Si O O O O O O O Si O O Si O O O O O Si O O O O Si O Si O Si O O Si O O O Si O O O Si O Si Si Si Si Si O O O O O O O O O Si Si Si Si O Si O Si Hf O O O Hf Hf O O O O O O Hf Hf O O O O O O O O O O O O O O O Hf Hf O O Hf Hf O O Hf Hf O O O Hf O O Hf Hf Hf O Hf O O O O O Hf O O Hf Hf O Hf O O O O Hf Hf O O Hf Hf O O O Ti O O Ti O Ti O O O O O Ti O Ti O O Ti Ce O O Ce", "tags": "000100110111100000111011001101010000010101100100101111111100111110000000112212212121222121111221222222112111122221221122112121122211211112121112111111111111111111111111", "positions_angstrom": [[3.497, 2.172, 6.253], [4.709, 10.22, 8.58], [0.591, 2.062, 8.615], [7.558, 2.6, 9.477], [2.102, 1.363, 6.263], [1.678, 7.81, 5.155], [0.808, 2.252, 10.21], [1.323, 3.998, 15.517], [9.574, 1.588, 8.271], [5.461, 0.96, 10.924], [6.764, 3.986, 9.704], [10.043, 7.043, 11.948], [3.62, 5.602, 10.11], [1.025, 2.388, 5.598], [9.637, 4.157, 6.346], [4.038, 8.484, 5.807], [7.383, 0.137, 8.222], [5.687, 0.768, 6.413], [4.808, 7.852, 10.8], [4.218, 4.518, 11.13], [10.067, 6.366, 10.46], [10.448, 8.305, 8.888], [4.549, 1.024, 9.563], [5.377, 3.623, 10.449], [1.365, 6.654, 7.536], [8.922, 6.267, 7.966], [8.068, 8.077, 9.805], [2.335, 7.85, 9.81], [2.509, 8.99, 5.913], [7.248, 9.09, 12.196], [2.26, 10.498, 5.388], [1.484, 7.232, 16.213], [4.19, 7.248, 8.184], [8.236, 1.189, 9.09], [9.948, 6.637, 5.62], [6.011, 10.142, 7.554], [7.526, 5.428, 5.926], [3.808, 7.164, 9.746], [5.747, 3.474, 6.328], [8.711, 4.228, 14.751], [4.978, 2.168, 6.867], [8.541, 0.23, 10.42], [9.725, 8.637, 11.693], [4.911, 2.234, 8.51], [9.001, 5.64, 6.475], [6.7, 6.406, 13.803], [5.216, 6.1, 6.288], [1.629, 1.094, 7.812], [2.169, 2.137, 11.082], [0.963, 3.523, 7.975], [2.508, 3.017, 15.932], [9.324, 7.186, 9.237], [5.296, 0.846, 12.54], [7.866, 2.916, 14.222], [8.343, 9.195, 10.988], [5.096, 5.289, 12.282], [4.802, 1.255, 16.068], [1.814, 1.346, 12.449], [6.573, 4.87, 8.381], [2.074, 9.091, 7.466], [4.45, 8.034, 19.685], [3.077, 1.175, 10.154], [7.839, 10.135, 16.298], [6.703, 0.89, 13.256], [4.984, 2.456, 15.003], [6.244, 4.941, 6.774], [4.938, 7.596, 6.816], [1.471, 7.997, 8.461], [6.199, 8.6, 7.088], [1.042, 6.544, 5.937], [1.518, 5.007, 5.653], [0.704, 3.779, 6.372], [10.106, 9.066, 19.544], [5.932, 10.115, 17.926], [6.417, 6.569, 21.906], [9.917, 4.046, 21.716], [6.566, 3.717, 19.467], [8.166, 5.454, 22.198], [8.162, 9.333, 23.652], [1.168, 2.584, 19.699], [6.416, 4.045, 21.714], [6.465, 2.223, 18.065], [2.916, 6.569, 21.908], [8.376, 2.48, 19.753], [4.666, 5.455, 22.198], [1.165, 0.206, 22.184], [8.169, 6.894, 23.718], [10.267, 10.414, 18.104], [9.915, 1.326, 21.898], [10.323, 2.28, 17.459], [4.744, 7.856, 16.886], [2.248, 1.563, 15.23], [4.519, 2.844, 19.43], [4.664, 9.334, 23.656], [4.666, 6.894, 23.721], [1.16, 5.178, 20.184], [6.413, 9.297, 21.702], [4.664, 4.08, 23.667], [9.916, 6.572, 21.896], [4.664, 1.638, 23.713], [9.916, 9.3, 21.7], [6.417, 8.044, 23.289], [4.806, 6.504, 18.392], [4.653, 0.096, 20.04], [2.916, 9.295, 21.702], [8.523, 6.725, 14.693], [9.914, 3.892, 19.558], [3.437, 7.332, 13.94], [6.234, 5.119, 18.042], [1.165, 5.454, 22.197], [9.916, 8.042, 23.283], [1.167, 4.08, 23.669], [1.165, 1.638, 23.715], [2.779, 0.224, 18.133], [2.916, 8.043, 23.289], [2.915, 1.321, 21.897], [7.491, 5.096, 10.649], [4.603, 1.307, 18.083], [9.916, 2.788, 23.296], [6.415, 2.787, 23.294], [8.568, 4.12, 17.815], [10.012, 4.025, 16.293], [8.164, 4.08, 23.67], [6.479, 3.015, 15.073], [2.914, 4.045, 21.713], [4.588, 5.255, 20.09], [6.8, 7.512, 18.815], [4.664, 0.205, 22.182], [1.161, 6.893, 23.718], [6.415, 1.322, 21.9], [7.949, 10.151, 14.268], [2.821, 4.121, 19.503], [8.165, 1.638, 23.717], [2.925, 9.35, 19.627], [1.173, 10.441, 20.104], [9.108, 8.528, 14.403], [8.188, 9.99, 19.798], [1.164, 9.333, 23.655], [8.15, 6.168, 17.937], [8.165, 0.208, 22.183], [6.154, 9.102, 14.69], [1.516, 8.057, 19.042], [6.243, 9.168, 19.66], [2.916, 2.787, 23.292], [8.221, 5.199, 20.016], [2.971, 3.508, 11.458], [9.694, 7.34, 18.625], [6.243, 8.752, 16.458], [8.852, 6.18, 12.693], [7.353, 7.242, 16.334], [7.087, 5.127, 12.399], [4.233, 10.138, 12.898], [1.793, 7.703, 14.383], [8.734, 1.599, 14.612], [4.467, 1.991, 13.475], [7.489, 3.4, 12.709], [0.764, 6.948, 13.023], [2.919, 5.725, 18.147], [2.665, 0.515, 13.788], [9.557, 6.042, 16.301], [1.165, 1.287, 18.409], [1.776, 9.514, 14.212], [2.641, 2.72, 17.574], [1.139, 6.586, 17.836], [8.282, 1.096, 17.856], [0.462, 4.839, 17.97], [3.939, 3.623, 15.444], [5.244, 7.876, 12.88]]}, "run_times": ["melt and quench of 2 cells with the learned potential PET-MAD, 64 runs (168 atoms): 2,931 to 5,860 s each on 4 vCPUs (AMD EPYC).", "r²SCAN relaxation, 128 runs (168 atoms): 215 to 11,271 s each on 16 vCPUs (AMD EPYC, Intel Xeon).", "HSE06 single point, 4 runs (168 atoms): 455 to 694 s each on 16 vCPUs (AMD EPYC)."]}